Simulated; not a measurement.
{"step": "Ru(PF2)2(PF3)* → Ru(PF2)(PF3)* + PF2*", "face": "Ru(0001)", "about": "Part of a network of reactions for the thermal atomic layer deposition of Ru on itself. The slab was cut from the crystal at rev-vdW-DF2's lattice (a = 2.711, c = 4.276 Å), and is 6.4 Å thick, with its lowest 50% of atoms held. In rev-vdW-DF2's tests of this slab with Cl, CO and an adatom, a finer k-mesh than the energies' moved an energy of adsorption by up to 0.01 eV (0.5%), a wider cell (where the site was the same) by 0.01 eV (0.6%), and more held layers by 0.07 eV (3.3%), where the percentages are of those energies' mean size.", "method": "Plane-wave PAW DFT in our DFT code. rev-vdW-DF2 made the structures and vibrations, from starts that learned potentials proposed, and r²SCAN+rVV10, optB88-vdW and RPBE are single points on those structures. optB88-vdW is close kin to rev-vdW-DF2, so their agreement shows little, and RPBE has no dispersion, so it binds large fragments too weakly. A star marks what is adsorbed. Each fragment is alone in its cell on a clean face, where a film that grows is crowded and rough. Energies are electronic, with no zero-point energy unless they say so. The slab is Ru100, with its lowest 50 atoms held, in a cell of 1.59 nm² by 25 Å, with a dipole correction. Its k-mesh is 2×2 shifted for structures and 3×3 shifted for energies, which are extrapolated from a Gaussian smearing of 0.2 eV. Each energy had a search for lower electronic states. rev-vdW-DF2's also tested for a magnet, and the other methods have spin only where it found one. Wavenumbers are with the slab held still, so by the reduced mass the stretch of a bond to one of its atoms is too low, by up to about half where that atom is much the lighter. Reactants and products are each at their lowest found, and apart, from runs that aren't among those timed here. Atoms count as bonded within 1.22 times the sum of their covalent radii plus 0.1 Å, and hollows of different stacking aren't told apart.", "search": "The learned potential PET-MAD began 18 scans and 40 guesses with the bonds half made, and refined the lowest, which it also tried at 24 other places. Another learned potential climbed from 32 copies of the lowest tops. DFT tried 4 of the lowest paths, and a lower one may exist. Moves between sites and conformers are taken to be faster than the step. One calculator jumped between all these structures, which is the likely cause of any warning on its trajectory's energy.", "known_errors": ["Against 15 barriers of small molecules on Ru, Rh, Ir and NiAl, derived from measurements (three are those of functionals that match molecular beams, one of them RPBE), the mean absolute error was 0.41 eV (46% of the mean size) in rev-vdW-DF2, 0.50 (55%) in r²SCAN+rVV10, 0.35 (39%) in optB88-vdW and 0.16 (18%) in RPBE. On average rev-vdW-DF2 put the 7 from the gas 0.56 eV (77%) too low, the 5 splittings on the surface 0.29 eV (31%) too low and the 3 recombinations 0.28 eV (22%) too high. In rev-vdW-DF2, 29 differences between them of over 0.2 eV (0.87 on average) were 58% off, and 86% had the right sign. So rev-vdW-DF2 missed our pass mark (0.2 eV and 25%, with differences under 50% off and 85% right in sign). RPBE met it. Trends between faces are barely tested. No measured case had a halogen, a precursor or a large ligand, or was on Mo or a silicide.", "In all 26 whole reactions that were checked against tabulated enthalpies (of metal halides, carbonyls and RuO₄), all four methods put the way from the gaseous precursor to the film too far uphill, by a mean 1.6 to 1.9 eV a molecule (47% to 57% of the mean size). Their spread doesn't show this error, and how it's shared among the steps is unknown.", "A random 162 steps were searched again on PET-MAD alone, about three times as hard and from another seed. In rev-vdW-DF2 its top was over 0.1 eV lower (about 14% of a typical barrier) in 24, and that much higher in 11. Only 10 of the lower ones were converged saddles that lead to the products, and those were at most 0.5 eV lower.", "As a test of the program alone, VASP made r²SCAN+rVV10 single points on the same structures for 1099 steps of smaller fragments without spin. Its barriers differed from our DFT code's by a mean 0.004 eV (0.6% of their mean size), and by at most 0.03."], "outcome": "The top is a saddle that was converged on DFT's forces, with a negative curvature along its mode. DFT relaxations from its two sides gave the structures before and after it. Those could stop at 0.05 eV/Å, so either may be a shelf and no true minimum.", "top_above_the_reactants_eV": {"rev-vdW-DF2": 0.84, "r²SCAN+rVV10": 0.98, "optB88-vdW": 0.8, "RPBE": 0.59, "range": "0.39 eV, 49% of their mean size (0.18 eV without RPBE)"}, "reaction_energy_eV": {"rev-vdW-DF2": 0.25, "r²SCAN+rVV10": 0.19, "optB88-vdW": 0.22, "RPBE": 0.12, "range": "0.13 eV, 67% of their mean size (0.06 eV without RPBE)", "signs": "agree"}, "rates": {"about": "By transition-state theory, at kT/h over the highest in free energy of the top and the two sides, with no tunnelling, diffusion or count of equivalent paths. Where two fragments meet, a constant is per site, and is to be multiplied by both coverages. The adsorbate's atoms vibrate harmonically on a rigid slab, with imaginary modes and those under 50 cm⁻¹ raised to that, which understates the entropy of what is loosely bound.", "°C": [200, 300, 400], "forward": {"rev-vdW-DF2_zero_point_change_to_the_top_eV": -0.01, "rev-vdW-DF2_prefactor_over_the_top_at_300_°C_per_s": "1.4e+13", "log10_rate_constant_per_s": {"rev-vdW-DF2": [4.3, 5.8, 6.9], "r²SCAN+rVV10": [2.8, 4.6, 5.9], "optB88-vdW": [4.7, 6.2, 7.3], "RPBE": [6.9, 8.0, 8.8], "range": [4.1, 3.4, 2.9], "range_without_RPBE": [1.9, 1.6, 1.4]}}, "backward": {"rev-vdW-DF2_zero_point_change_to_the_top_eV": -0.02, "rev-vdW-DF2_prefactor_over_the_top_at_300_°C_per_s": "9.1e+12", "log10_rate_constant_per_s": {"rev-vdW-DF2": [6.8, 7.9, 8.7], "r²SCAN+rVV10": [4.7, 6.2, 7.2], "optB88-vdW": [7.0, 8.0, 8.8], "RPBE": [8.1, 9.0, 9.6], "range": [3.4, 2.8, 2.4], "range_without_RPBE": [2.3, 1.8, 1.6]}}}, "in_rev-vdW-DF2": {"apart": {"Ru(PF2)2(PF3)*": "Ru to 3 Ru; P to 1 Ru; P to 3 Ru (×2)", "Ru(PF2)(PF3)*": "Ru to 4 Ru; P to 1 Ru (×2)", "PF2*": "P to 3 Ru"}, "along_the_path": {"before": {"eV_against_the_top_on_the_structures_mesh": -0.5, "parting_Ru1–P10_Å": 2.4, "bonded": "Ru to 4 Ru; P to 1 Ru; P to 3 Ru"}, "top": {"eV_against_the_top_on_the_structures_mesh": 0.0, "parting_Ru1–P10_Å": 3.1, "bonded": "Ru to 3 Ru; P to 3 Ru (×2)"}, "after": {"eV_against_the_top_on_the_structures_mesh": -0.2, "parting_Ru1–P10_Å": 3.64, "bonded": "Ru to 4 Ru; P to 3 Ru (×2)"}}, "at_the_top": {"bonds_to_the_slab_Å": {"Ru1–Ru(s)": [2.43, 2.69, 2.73], "P7–Ru(s)": [2.35, 2.75, 2.86], "P10–Ru(s)": [2.26, 2.27, 2.97]}, "own_bonds_Å": {"Ru1–P3": 2.21, "F2–P3": 1.58, "P3–F4": 1.58, "P3–F5": 1.58, "Ru1–P7": 2.23, "F6–P7": 1.61, "P7–F8": 1.62, "F9–P10": 1.61, "P10–F11": 1.61}, "bader_charge_e": -0.37, "bader_charges_e": {"Ru1": 0.03, "F2": -0.8, "P3": 2.37, "F4": -0.8, "F5": -0.79, "F6": -0.8, "P7": 1.41, "F8": -0.8, "F9": -0.8, "P10": 1.4, "F11": -0.8}, "work_function_eV": {"clean": 5.29, "with_it": 5.64}, "d_band_centre_of_the_bonded_atoms_when_clean_eV": -1.46, "largest_move_of_a_slab_atom_Å": 0.11, "wavenumbers_cm-1": "59i 23 30 34 46 58 70 109 118 124 125 143 155 162 175 191 222 230 258 283 300 339 352 391 398 482 715 726 740 762 804 819 826", "structure_Å": "Ru1 0.00 0.00 2.07; F2 -1.12 2.59 3.74; P3 0.10 1.60 3.59; F4 1.24 2.69 3.45; F5 0.32 1.27 5.12; F6 2.37 -1.90 3.08; P7 2.14 -0.65 2.10; F8 3.18 0.31 2.89; F9 -3.13 0.16 2.95; P10 -2.92 -1.03 1.88; F11 -2.88 -2.18 3.00; Ru(s) -1.51 -1.14 0.10; Ru(s) 1.25 -1.19 -0.01; Ru(s) -0.14 1.32 0.03; Ru(s) 3.92 -1.11 0.05; Ru(s) 2.55 1.26 0.01; Ru(s) -2.89 1.28 0.02; Ru(s) -4.27 -1.13 0.07"}}, "notes": ["Whatever has over nine atoms other than H is in a wider cell than the rest. Each energy is taken against its own cell's clean slab."], "doubts": ["Some of these results are doubtful; see the notes after them."], "notes_on_the_results": {"doubts": ["Ru(PF2)2(PF3)* has a ligand that touches its Ru only by another atom than the usual P, which is 3.34 Å away."]}, "run_times": ["a search for a fragment's poses with the learned potential PET-MAD (111 atoms): 1,048 s on 16 vCPUs (AMD EPYC).", "a search for a step's saddles with the learned potential PET-MAD (111 atoms): 1,849 s on 16 vCPUs (AMD EPYC).", "rev-vdW-DF2 search for a saddle and its ends in our DFT code, with the learned potential PET-MAD choosing the steps, 2 runs (111 atoms): 1,545 to 4,734 s each on 16 vCPUs (AMD EPYC).", "rev-vdW-DF2 relaxation of a slab in our DFT code (100 atoms): 82 s on 16 vCPUs (AMD EPYC).", "rev-vdW-DF2 single point on a slab in our DFT code, with a search for lower electronic states, 3 runs (100 to 111 atoms): 47 to 779 s each on 16 vCPUs (AMD EPYC).", "r²SCAN+rVV10 single point on a slab in our DFT code, with a search for lower electronic states, 2 runs (100 to 111 atoms): 266 to 440 s each on 16 vCPUs (AMD EPYC).", "optB88-vdW single point on a slab in our DFT code, with a search for lower electronic states, 2 runs (100 to 111 atoms): 78 to 121 s each on 16 vCPUs (AMD EPYC).", "RPBE single point on a slab in our DFT code, with a search for lower electronic states, 2 runs (100 to 111 atoms): 54 to 89 s each on 16 vCPUs (AMD EPYC).", "searches for saddles and their ends with a learned potential, and not DFT (111 atoms): 27 s on one shared H100.", "rev-vdW-DF2 force constants of an adsorbate by finite differences in our DFT code, 2 runs (111 atoms): 751 to 1,496 s each on 16 vCPUs (AMD EPYC)."]}